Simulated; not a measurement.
{"formula": "HfGa2Al6", "space_group": "C2/m", "property": "orbital make-up of the electronic states", "method": {"name": "r²SCAN, with Löwdin's projections of the states", "program": "our DFT code", "known_error": "In our tests on 61 crystals, our DFT code and VASP agreed within 0.05 eV on a centre and 1 point on a share nine times in ten, but another choice of orbitals often changes a share by 10 to 60% of itself, and typically moves a centre by 0.1 eV, or by 0.3 for an early metal's d and 0.7 for a metal's p."}, "notes": ["Our DFT code projects the states on free atoms' orbitals, made orthogonal by Löwdin's method, and our own script averages over energy, so counts and shares are approximate.", "A shell's centre is the mean energy of the middle 80% of its filled states, over all its element's atoms, and its marks are the means around their 10% and 90% points. Its count includes its share of the bonds, so a formally empty shell has one too.", "Energies are from the Fermi level, and states are counted down to −17 eV. A shell may have gaps between its marks, so its centre is a mean and needn't be a level. Weight in a distant band can pull a mark far out, and the centre too.", "Densities of states are of both spins, and are converged to about 5%, except beside narrow peaks and in dips. Those at the Fermi level are averaged over about 0.1 eV, so beside a steep edge they take in its tail.", "The rest of the states lies in shells that aren't named, such as most elements' outer s, or in no orbital, as between the atoms. Most metals' empty p shells aren't projected on, so their neighbours' counts and shares take in part of that weight.", "These states are calculated without spin–orbit coupling, which would split Hf 5d."], "structure": {"cell": {"a": 9.711, "b": 3.872, "c": 8.514, "beta": 110.05}, "sites": [["Hf", "2a", 0, 0, 0], ["Ga", "4i", 0.3429, 0, 0.7615], ["Al", "4i", 0.0165, 0, 0.6678], ["Al", "4i", 0.3232, 0, 0.1084], ["Al", "4i", 0.3335, 0, 0.4398]], "relaxed_in": "r²SCAN", "starting_structure": "a calculated one from the Alexandria database"}, "values": {"filled_shells": {"Hf 5d": {"electrons_per_atom": 3.5, "centre_eV": -2.34, "lower_mark_eV": -6.1, "upper_mark_eV": -0.4}, "Ga 4s": {"electrons_per_atom": 1.1, "centre_eV": -6.25, "lower_mark_eV": -10.2, "upper_mark_eV": -1.7}, "Ga 4p": {"electrons_per_atom": 2.1, "centre_eV": -4.08, "lower_mark_eV": -8.4, "upper_mark_eV": -0.9}, "Al 3p": {"electrons_per_atom": 2.0, "centre_eV": -4.32, "lower_mark_eV": -9.1, "upper_mark_eV": -0.9}}, "states_at_the_fermi_level_per_eV_per_atom": 0.35, "mean_states_per_eV_per_atom_in_ranges_from_the_fermi_level": {"−1.5 to 0 eV": 0.39, "−0.3 to 0 eV": 0.32, "0 to 0.3 eV": 0.38, "0 to 1.5 eV": 0.41}, "shares_at_the_fermi_level_percent": {"Al 3p": 37, "Hf 5d": 25, "Ga 4p": 14, "Ga 4s": 3, "the rest": 21}, "states_at_the_fermi_level_per_eV_per_atom_of_its_element": {"Hf 5d": 0.79, "Ga 4s": 0.054, "Ga 4p": 0.21, "Al 3p": 0.19}}, "ground_state": {"method": "r²SCAN", "program": "our DFT code", "energy_above_hull_meV_per_atom": 87, "magnetic_order": "none"}, "notes_on_the_results": {"notes": ["Within 1.5 eV of the Fermi level the density of states, per eV and atom and averaged over about 0.1 eV, is highest (0.54) at +0.65 eV. Within 1.5 eV of the Fermi level it is lowest (0.31) at −0.25 eV."]}, "run_times": {"this_property": ["Our DFT code, r²SCAN single point with density of states (9 atoms, 10×10×10 k-mesh, 18×18×18 k-mesh for the density of states): 71 s on 16 vCPUs (AMD EPYC)."]}}